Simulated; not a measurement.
{"formula": "Li2Cu2NpSe4", "space_group": "C2/m", "property": "Bader charges", "method": {"name": "r²SCAN, with Bader's analysis of the density", "program": "our DFT code", "known_error": "In our tests on over 100 crystals, our DFT code's and VASP's mean charges of an element differed by 0.01 e in the median, and by about 0.3 e at most, in perchlorates, where our DFT code's match a calculation with all the electrons."}, "notes": ["Sites are numbered by element in the order of the structure's list, and are given only where an element's atoms differ by 0.05 e or more.", "A Bader charge is not an oxidation state: in a salt it's usually smaller, and in an alloy it also counts how the atoms share the space.", "Our own script averages the atoms' charges, and gives any maximum of the density on a bond between two like atoms of a non-metal or metalloid to those atoms.", "The values leave out spin–orbit coupling.", "The remaining notes are on the crystal's structure and ground state.", "A partly filled 5f shell has several states in r²SCAN, and a calculation can end in one that is up to 0.1 eV per atom above the lowest, with another gap and another ranking of the magnetic orders.", "The ground state's moments on neptunium are the spins alone, without the orbital moments that spin–orbit coupling brings. The real moments on neptunium, and their order, may be quite different, or they may vanish.", "r²SCAN puts the filled 5f levels of neptunium too high and the empty ones too low, so the real gap may be much wider than r²SCAN's.", "The ground state's two gaps alone don't show whether spin–orbit coupling has inverted the bands.", "With spin–orbit coupling a gap in r²SCAN is usually too narrow, unless the bands are inverted, so it needn't be nearer the real one than the gap without.", "r²SCAN can choose the wrong magnetic order, or give one to a crystal that really has none."], "caution": "The crystal's structure or ground state is in some doubt; see the notes after the results.", "structure": {"cell": {"a": 14.657, "b": 3.935, "c": 7.702, "beta": 121.86}, "sites": [["Li", "4i", 0.1388, 0, 0.561], ["Cu", "4i", 0.318, 0, 0.0187], ["Np", "2a", 0, 0, 0], ["Se", "4i", 0.2267, 0, 0.2135], ["Se", "4i", 0.491, 0, 0.7257]], "relaxed_in": "r²SCAN", "starting_structure": "a calculated one from the Alexandria database"}, "values": {"mean_charges_e": {"Li": 0.91, "Cu": 0.34, "Np": 1.83, "Se": -1.08}, "charges_of_unlike_sites_e": {"Se1": -1.04, "Se2": -1.12}, "mean_basin_volumes_Å3": {"Li": 4.4, "Cu": 14.0, "Np": 19.7, "Se": 33.0}}, "ground_state": {"method": "r²SCAN", "program": "our DFT code", "energy_above_hull_meV_per_atom": 13, "magnetic_order": "antiferromagnetic", "kind_of_order_is_decided_in_this_method": false}, "notes_on_the_results": {"notes": ["The remaining notes are on the crystal's structure and ground state.", "The magnetic order is undecided, since the states that were compared may fill their orbitals differently."]}, "run_times": {"this_property": ["Our DFT code, r²SCAN single point with Bader charges (18 atoms, 135 k-points, spin-polarised): 9.5 min on 16 vCPUs (Intel Xeon)."]}}